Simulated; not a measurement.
{"series": "Ions by the loss of Me-amd from M(Me-amd)(CO), in the gas", "what_changes": "the central atom, M", "about": "These values are gathered from the members' own records, and the series may have further members that aren't given here. A pair of members is compared in the methods that have both. The methods disagree on it if two put it in opposite orders, each by more than any stated margin, and it's otherwise too close to tell if one is within that margin. Signs are counted likewise. A percentage is null where the mean size is within the margin. Agreement between methods doesn't show that they're right.", "quantities": [{"quantity": "the threshold at 0 K of dissociative attachment, with the electron on what is lost, in eV", "methods_and_checks": ["A threshold is the least energy that an electron has to bring for the parts at rest, with no barrier or resonance calculated, and a negative one means that the step gives out energy. Single points in PySCF, in a triple-zeta basis with diffuse functions (quadruple zeta for CCSD(T)), on ωB97X-D3(BJ) structures, with a shared spin–orbit shift and, unless the value is vertical, zero-point energy. A member may never have been made. Each ion has the lowest form that any start reached. Other isomers weren't searched for, and may lie lower. Thresholds of attachment aren't checked against measurements."], "members": [{"member": "e⁻ + Ru(Me-amd)(CO) → Ru(CO) + Me-amd⁻", "ωB97M-V": 1.74, "PBE0-D3(BJ)": 1.79, "r²SCAN-D4": 1.79, "B2GP-PLYP-D3(BJ)": 1.85}, {"member": "e⁻ + Rh(Me-amd)(CO) → Rh(CO) + Me-amd⁻", "ωB97M-V": 1.34, "PBE0-D3(BJ)": 1.53, "r²SCAN-D4": 1.68, "B2GP-PLYP-D3(BJ)": 1.6}, {"member": "e⁻ + Ir(Me-amd)(CO) → Ir(CO) + Me-amd⁻", "ωB97M-V": 1.76, "PBE0-D3(BJ)": 1.93, "r²SCAN-D4": 1.92, "B2GP-PLYP-D3(BJ)": 2.0}], "agreement": {"margin": 0.05, "all methods": {"on_each_member's_sign": {"agree": 3, "disagree": 0}, "on_each_pair's_order": {"agree": 2, "disagree": 0, "too_close_to_tell": 1}}, "PBE0-D3(BJ) against ωB97M-V": {"on_each_member's_sign": {"agree": 3, "disagree": 0}, "on_each_pair's_order": {"agree": 2, "disagree": 0, "too_close_to_tell": 1}, "mean_difference": 0.137, "mean_absolute_difference_as_percent_of_the_mean_size": 8.5, "mean_absolute_difference_in_changes_between_members_as_percent_of_their_mean_size": 33.3}, "r²SCAN-D4 against ωB97M-V": {"on_each_member's_sign": {"agree": 3, "disagree": 0}, "on_each_pair's_order": {"agree": 2, "disagree": 0, "too_close_to_tell": 1}, "mean_difference": 0.183, "mean_absolute_difference_as_percent_of_the_mean_size": 11.4, "mean_absolute_difference_in_changes_between_members_as_percent_of_their_mean_size": 69.0}, "B2GP-PLYP-D3(BJ) against ωB97M-V": {"on_each_member's_sign": {"agree": 3, "disagree": 0}, "on_each_pair's_order": {"agree": 2, "disagree": 0, "too_close_to_tell": 1}, "mean_difference": 0.203, "mean_absolute_difference_as_percent_of_the_mean_size": 12.6, "mean_absolute_difference_in_changes_between_members_as_percent_of_their_mean_size": 35.7}}}, {"quantity": "the threshold at 0 K of dissociative ionisation, in eV", "methods_and_checks": ["A threshold is the least energy that an electron has to bring for the parts at rest, with no barrier or resonance calculated, and a negative one means that the step gives out energy. Single points in PySCF, in a triple-zeta basis with diffuse functions (quadruple zeta for CCSD(T)), on ωB97X-D3(BJ) structures, with a shared spin–orbit shift and, unless the value is vertical, zero-point energy. A member may never have been made. Each ion has the lowest form that any start reached. Other isomers weren't searched for, and may lie lower. The check that follows covers only the members that are marked as within it. On 16 measured thresholds of dissociative ionisation (of halomethanes, three hydrides and three carbonyls), ωB97M-V is off by a mean of 0.25 eV (2.1%), which passes the limit of 3% that was set beforehand, as do its trends."], "members": [{"member": "e⁻ + Ru(Me-amd)(CO) → Ru(CO)⁺ + Me-amd + 2 e⁻", "ωB97M-V": 10.82, "PBE0-D3(BJ)": 10.95, "r²SCAN-D4": 11.16, "B2GP-PLYP-D3(BJ)": 11.31}, {"member": "e⁻ + Rh(Me-amd)(CO) → Rh(CO)⁺ + Me-amd + 2 e⁻", "ωB97M-V": 10.7, "PBE0-D3(BJ)": 10.89, "r²SCAN-D4": 11.2, "B2GP-PLYP-D3(BJ)": 11.34}, {"member": "e⁻ + Ir(Me-amd)(CO) → Ir(CO)⁺ + Me-amd + 2 e⁻", "ωB97M-V": 11.85, "PBE0-D3(BJ)": 12.07, "r²SCAN-D4": 12.22, "B2GP-PLYP-D3(BJ)": 12.53}], "agreement": {"margin": 0.05, "all methods": {"on_each_member's_sign": {"agree": 3, "disagree": 0}, "on_each_pair's_order": {"agree": 2, "disagree": 0, "too_close_to_tell": 1}}, "PBE0-D3(BJ) against ωB97M-V": {"on_each_member's_sign": {"agree": 3, "disagree": 0}, "on_each_pair's_order": {"agree": 3, "disagree": 0}, "mean_difference": 0.18, "mean_absolute_difference_as_percent_of_the_mean_size": 1.6, "mean_absolute_difference_in_changes_between_members_as_percent_of_their_mean_size": 7.8}, "r²SCAN-D4 against ωB97M-V": {"on_each_member's_sign": {"agree": 3, "disagree": 0}, "on_each_pair's_order": {"agree": 2, "disagree": 0, "too_close_to_tell": 1}, "mean_difference": 0.403, "mean_absolute_difference_as_percent_of_the_mean_size": 3.6, "mean_absolute_difference_in_changes_between_members_as_percent_of_their_mean_size": 13.9}, "B2GP-PLYP-D3(BJ) against ωB97M-V": {"on_each_member's_sign": {"agree": 3, "disagree": 0}, "on_each_pair's_order": {"agree": 2, "disagree": 0, "too_close_to_tell": 1}, "mean_difference": 0.603, "mean_absolute_difference_as_percent_of_the_mean_size": 5.4, "mean_absolute_difference_in_changes_between_members_as_percent_of_their_mean_size": 16.5}}}, {"quantity": "the threshold at 0 K of dissociative attachment, with the electron on what remains, in eV", "methods_and_checks": ["A threshold is the least energy that an electron has to bring for the parts at rest, with no barrier or resonance calculated, and a negative one means that the step gives out energy. Single points in PySCF, in a triple-zeta basis with diffuse functions (quadruple zeta for CCSD(T)), on ωB97X-D3(BJ) structures, with a shared spin–orbit shift and, unless the value is vertical, zero-point energy. A member may never have been made. Each ion has the lowest form that any start reached. Other isomers weren't searched for, and may lie lower. Thresholds of attachment aren't checked against measurements."], "members": [{"member": "e⁻ + Ru(Me-amd)(CO) → Ru(CO)⁻ + Me-amd", "note": "In the reference determinant of B2GP-PLYP-D3(BJ), Ru(CO)⁻ is a mixture of spins (⟨S²⟩ is 1.43, against 0.75 for a pure doublet), which makes B2GP-PLYP-D3(BJ) less sure.", "ωB97M-V": 2.51, "PBE0-D3(BJ)": 2.33, "r²SCAN-D4": 2.16, "B2GP-PLYP-D3(BJ)": 2.55}, {"member": "e⁻ + Rh(Me-amd)(CO) → Rh(CO)⁻ + Me-amd", "ωB97M-V": 2.17, "PBE0-D3(BJ)": 1.93, "r²SCAN-D4": 1.84, "B2GP-PLYP-D3(BJ)": 1.79}, {"member": "e⁻ + Ir(Me-amd)(CO) → Ir(CO)⁻ + Me-amd", "ωB97M-V": 2.55, "PBE0-D3(BJ)": 2.32, "r²SCAN-D4": 2.21, "B2GP-PLYP-D3(BJ)": 2.29}], "agreement": {"margin": 0.05, "all methods": {"on_each_member's_sign": {"agree": 3, "disagree": 0}, "on_each_pair's_order": {"agree": 2, "disagree": 0, "too_close_to_tell": 1}}, "PBE0-D3(BJ) against ωB97M-V": {"on_each_member's_sign": {"agree": 3, "disagree": 0}, "on_each_pair's_order": {"agree": 2, "disagree": 0, "too_close_to_tell": 1}, "mean_difference": -0.217, "mean_absolute_difference_as_percent_of_the_mean_size": 9.0, "mean_absolute_difference_in_changes_between_members_as_percent_of_their_mean_size": 15.8}, "r²SCAN-D4 against ωB97M-V": {"on_each_member's_sign": {"agree": 3, "disagree": 0}, "on_each_pair's_order": {"agree": 2, "disagree": 0, "too_close_to_tell": 1}, "mean_difference": -0.34, "mean_absolute_difference_as_percent_of_the_mean_size": 14.1, "mean_absolute_difference_in_changes_between_members_as_percent_of_their_mean_size": 5.3}, "B2GP-PLYP-D3(BJ) against ωB97M-V": {"on_each_member's_sign": {"agree": 3, "disagree": 0}, "on_each_pair's_order": {"agree": 2, "disagree": 0, "too_close_to_tell": 1}, "mean_difference": -0.2, "mean_absolute_difference_as_percent_of_the_mean_size": 9.4, "mean_absolute_difference_in_changes_between_members_as_percent_of_their_mean_size": 110.5}}}]}